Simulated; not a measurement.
{"formula": "TiTa3Ru4", "space_group": "Pmmm", "property": "plasma frequency and Fermi velocity", "method": {"name": "r²SCAN", "program": "The DFT code and BoltzTraP2 26.3.1", "known_error": "In our tests on 28 metals, its plasma frequencies missed the measured ones by 13% in the median and were mostly too high, most of all in the magnets Fe and FeSn, at 1.7 and 2.6 times the measured."}, "notes": ["BoltzTraP2 interpolated the bands from 704 irreducible k-points. The sums over the Fermi surface are at 300 K, without spin–orbit coupling. The plasma frequency is Drude's, unscreened. All electrons are taken to have one mean free path λ, which isn't calculated. Correlations that make electrons heavier are left out.", "These are the figures of the magnetic order that is given, and can change much with that order.", "The remaining notes are on the crystal's structure and ground state.", "The magnetic orders were compared without spin–orbit coupling, which is strong on Ru, and can change which is lowest."], "caution": "The crystal's structure or ground state is in some doubt; see the notes after the results.", "structure": {"cell": {"a": 3.091, "b": 4.458, "c": 8.952}, "sites": [["Ti", "1a", 0, 0, 0], ["Ta", "1c", 0, 0, 0.5], ["Ta", "2r", 0, 0.5, 0.25], ["Ru", "1f", 0.5, 0.5, 0], ["Ru", "1h", 0.5, 0.5, 0.5], ["Ru", "2s", 0.5, 0, 0.2398]], "relaxed_in": "r²SCAN", "starting_structure": "a calculated one from the Alexandria database"}, "values": {"plasma_frequency_eV": 4.68, "rms_fermi_velocity_1e5_m_per_s": 3.9, "resistivity_times_mean_free_path_1e-16_ohm_m2": 9.66, "lowest_plasma_frequency_eV": 3.75, "highest_plasma_frequency_eV": 5.22, "resistivity_times_mean_free_path_along_best_axis_1e-16_ohm_m2": 8.03, "resistivity_times_mean_free_path_along_worst_axis_1e-16_ohm_m2": 13.9, "spin_polarisation_of_current_percent": 10}, "ground_state": {"method": "r²SCAN", "program": "dft", "energy_above_hull_meV_per_atom": 69, "magnetic_order": "ferromagnetic"}, "notes_on_the_results": {"notes": ["The plasma frequency is 5.22 eV along a, 4.95 along b and 3.75 along c, with a root mean square of 4.68.", "The resistivity times λ is 8.03 × 10⁻¹⁶ Ω m² along a, 8.77 along b and 13.9 along c, with a harmonic mean of 9.66.", "The mean plasma frequency is 3.48 eV for the majority spin and 3.14 eV for the minority spin, which add in squares. In these sums the two spins have 0.59 and 0.26 states per eV and atom, with root-mean-square velocities of 3.48 and 4.70 × 10⁵ m/s. With one relaxation time, the current's spin polarisation is 10%, in favour of the majority spin.", "The remaining notes are on the crystal's structure and ground state.", "DFT often gives a metal weak moments that the real one lacks, so this one's may not be real."]}, "run_times": {"this_property": ["r²SCAN single point with band energies, 6 runs (8 atoms, 704 k-points, spin-polarised): from 22 s (bands at 115 k-points) to 40 s (bands at 320 k-points) on 16 vCPUs (AMD EPYC), summing to 2.8 min.", "BoltzTraP2, band interpolation and Boltzmann transport, 3 runs (8 atoms): from 19 s (24 bands, 704 irreducible k-points) to 20 s (24 bands, 288 irreducible k-points) on 4 vCPUs (AMD EPYC), summing to 59 s.", "Together these used 49 vCPU-minutes."]}}